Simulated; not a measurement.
{"formula": "MnNi", "space_group": "P4/mmm", "property": "relaxed structure and ground state", "method": {"name": "PBE", "program": "VASP 6.6.1", "in_general": "The crystal is relaxed with density functional theory in VASP, a plane-wave PAW code, using PBE, a GGA functional, with spin. DFT starts from a learned potential's guess (PET-MAD or PET-OMat) where that lies near the starting structure, and from the starting structure too where the guess goes far. A few collinear magnetic orders are tried wherever a moment survives, and the relaxation keeps the starting symmetry unless such an order lowers it. All this is at 0 K, for perfectly ordered crystals, without zero-point energy, spin–orbit coupling, a Hubbard U or long-range dispersion forces. VASP gives the energies, forces and stresses, and our own optimiser moves the atoms and the cell, with the stress corrected for the finite cutoff."}, "caution": "Some of these results are doubtful; see the notes after them.", "structure": {"cell": {"a": 2.557, "c": 3.584}, "sites": [["Mn", "1a", 0, 0, 0], ["Ni", "1d", 0.5, 0.5, 0.5]], "relaxed_in": "PBE", "starting_structure": "a calculated one from the Open Quantum Materials Database", "before_relaxation": {"space_group": "P4/mmm", "cell": {"a": 2.703, "c": 3.289}, "sites": [["Mn", "1a", 0, 0, 0], ["Ni", "1d", 0.5, 0.5, 0.5]]}}, "values": {"volume_Å3_per_atom": 11.71, "density_g_per_cm3": 8.05, "formation_energy_eV_per_atom": -0.155, "band_gap_eV": 0.0, "magnetic_order": "antiferromagnetic", "net_spin_moment_μB_per_formula_unit": 0.0, "largest_atomic_spin_moment_μB": 3.08}, "notes_on_the_results": {"notes": ["Relaxed MnNi: space group P4/mmm, 2 atoms in the primitive cell, 11.71 Å³ per atom, 8.05 g/cm³", "Neighbours: Mn has 8 Ni at 2.55 Å and 4 Mn at 2.56 Å [cuboctahedron]. Ni has 8 Mn at 2.55 Å and 4 Ni at 2.56 Å [cuboctahedron].", "DFT ends in this structure both from the starting structure and from a learned potential's guess.", "Formation energy: −0.155 eV per atom, from α-Mn (space group I-43m, taken as ferrimagnetic, unlike the real metal) and ferromagnetic fcc Ni (space group Fm-3m).", "Magnetism: antiferromagnetic, with no net moment. Spins are opposed in all of the Mn–Mn pairs at 2.56 Å and in none at 3.58 Å. The spins form alternating (110) layers, 1.8 Å apart. The moments within atomic spheres, whose radii are about 0.4 of each atom's shortest bond and so grow with it, are Mn ±3.08 μB.", "This is the lowest state found from 18 collinear starts. On one structure close to the final one, rougher runs with fewer k-points give the states these energies in meV per Mn, by the share of Mn–Mn pairs that are opposed: this order (all at 2.56 Å and none at 3.58 Å), −456; all at 2.56 Å and all at 3.58 Å, −336; half at 2.56 Å and all at 3.58 Å, −95; parallel (2.3 μB on Mn), 0. With each relaxed and with the full k-points, this state lies 279 meV per Mn below parallel spins. The list leaves out further states, from +21 up.", "This order's structure is far from that of the state with which it's compared, and no relaxation from it ended with parallel spins, so their difference isn't counted as a coupling.", "Band gap (PBE): none, so it is a metal. Its electrons could fill whole bands, but these overlap the next by at least 1.67 eV. The density of states at the Fermi level, averaged over about 0.1 eV, is 0.21 per eV per atom."]}, "run_times": {"this_calculation": ["The learned potential PET-OMat, first guess at the structure, which DFT may not use (2 atoms): 12 s on 4 vCPUs (AMD EPYC).", "VASP, PBE single point, 27 runs (spin-polarised, light settings): from 13 s (2 atoms, 192 k-points) to 2.7 min (8 atoms, 448 k-points) on 16 vCPUs, summing to 18 min.", "The learned potential PET-OMat, finite-difference Hessian to precondition DFT's relaxation, 15 runs: from 9 s to 12 s (both of those: 4 atoms) on 4 vCPUs (AMD EPYC), summing to 2.7 min.", "VASP, PBE relaxation, 15 runs: from 39 s (2 atoms, 720 k-points, spin-polarised, 3 steps) to 5.3 min (4 atoms, 384 k-points, spin-polarised, 10 steps) on 16 vCPUs, summing to 41 min.", "VASP, PBE single point with band energies (4 atoms, 2,304 k-points, bands at 228 k-points, spin-polarised): 1.7 min on 16 vCPUs (Intel Xeon).", "Together these used 16 vCPU-hours."]}}